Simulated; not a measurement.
{"formula": "CaV4O8", "space_group": "C2/m", "property": "orbital make-up of the electronic states", "method": {"name": "r²SCAN+U (U = 1 eV on V), with Löwdin's projections of the states", "program": "our DFT code", "known_error": "In our tests on eleven compounds of Cr to Ni, VASP's U, which acts on other orbitals than our DFT code's, gave the d states 1 to 9 points more of the valence edge, in one made the lowest empty state another band's, and moved the d states' centre up by up to 0.4 eV and the anion's p down by up to 0.6 in the five where those were compared, while another choice of orbitals often changes a share by 10 to 60% of itself."}, "notes": ["Our DFT code projects the states on free atoms' orbitals, made orthogonal by Löwdin's method, and our own script averages over energy, so counts and shares are approximate.", "A shell's centre is the mean energy of the middle 80% of its filled states, over all its element's atoms, and its marks are the means around their 10% and 90% points. Its count includes its share of the bonds, so a formally empty shell has one too.", "What a shell has below the lowest energy that is counted, as in the 2s bands of N, O and F, is left out, so its count can be short.", "Energies are from the Fermi level, and states are counted down to −12 eV. A shell may have gaps between its marks, so its centre is a mean and needn't be a level. Weight in a distant band can pull a mark far out, and the centre too.", "The U lowers the filled states of the shell that it acts on and raises the empty ones, so these figures depend on its size.", "Densities of states are of both spins, and are converged to about 5%, except beside narrow peaks and in dips. Those at the Fermi level are averaged over about 0.1 eV, so beside a steep edge they take in its tail.", "The rest of the states lies in shells that aren't named, such as most elements' outer s, or in no orbital, as between the atoms. Most metals' empty p shells aren't projected on, so their neighbours' counts and shares take in part of that weight.", "The empty d shell of Ca is projected on for the shares, and not for the counts.", "The d shell of Ca is wide enough to take in part of the neighbours' states, so its weight at the Fermi level can be too high.", "The remaining notes are on the crystal's structure and ground state.", "r²SCAN+U can choose the wrong magnetic order, or give one to a crystal that really has none.", "With a U, an order of the d orbitals can distort a crystal far more than it really does."], "caution": "The crystal's structure or ground state is in some doubt; see the notes after the results.", "structure": {"cell": {"a": 9.873, "b": 6.005, "c": 6.462, "beta": 120.44}, "sites": [["Ca", "2a", 0, 0, 0], ["V", "2c", 0, 0, 0.5], ["V", "2d", 0, 0.5, 0.5], ["V", "4f", 0.25, 0.25, 0.5], ["O", "4i", 0.2202, 0, 0.6765], ["O", "4i", 0.2678, 0, 0.3154], ["O", "8j", 0.0249, 0.2443, 0.3122]], "relaxed_in": "r²SCAN+U (U = 1 eV on V)", "starting_structure": "a calculated one from the Materials Project"}, "values": {"filled_shells": {"V 3d": {"electrons_per_atom": 3.0, "centre_eV": -3.62, "lower_mark_eV": -6.4, "upper_mark_eV": -0.6}, "O 2p": {"electrons_per_atom": 5.0, "centre_eV": -4.69, "lower_mark_eV": -6.3, "upper_mark_eV": -2.9}}, "states_at_the_fermi_level_per_eV_per_atom": 0.22, "mean_states_per_eV_per_atom_in_ranges_from_the_fermi_level": {"−1.5 to 0 eV": 0.3, "−0.3 to 0 eV": 0.18, "0 to 0.3 eV": 0.19, "0 to 1.5 eV": 0.35}, "shares_at_the_fermi_level_percent": {"V 3d": 75, "O 2p": 22, "the rest": 3}, "states_at_the_fermi_level_per_eV_per_atom_of_its_element": {"Ca 3d": 0.011, "V 3d": 0.54, "O 2p": 0.081}}, "ground_state": {"method": "r²SCAN+U", "program": "our DFT code", "energy_above_hull_meV_per_atom": 112, "magnetic_order": "ferromagnetic", "kind_of_order_is_decided_in_this_method": false}, "notes_on_the_results": {"notes": ["Within 1.5 eV of the Fermi level the density of states, per eV and atom and averaged over about 0.1 eV, is highest (0.73) at +0.70 eV. It stays above half of that from +0.58 to +0.88 eV. Within 1.5 eV of the Fermi level it is lowest (0.090) at +0.40 eV.", "The remaining notes are on the crystal's structure and ground state.", "The crystal's relaxation began in space group R-3m with 13 atoms in the primitive cell, and didn't keep that symmetry.", "Another structure of this formula, one from the Materials Project in space group Cm, lies 16 meV per atom below the crystal.", "The magnetic order is undecided, since the lowest states are too close to rank with confidence.", "The electrons with a U may settle in several states, and this is the lowest that a search found in this cell.", "The crystal comes out as a metal with its U, which suits insulators: a U favours moments, and an order of charges or orbitals that would open a gap can be missed."]}, "run_times": {"this_property": ["Our DFT code, r²SCAN+U single point with density of states, 2 runs (13 atoms, 7×7×7 k-mesh, 2,352-point k-mesh for the density of states, spin-polarised): 1.8 to 2.3 min each on 16 vCPUs.", "Of these, the runs added for the analysis of the shells (methods run: r²SCAN+U) used 36 vCPU-minutes.", "Of these, the runs added for the analysis of the Fermi level (methods run: r²SCAN+U) used 28 vCPU-minutes.", "A calculation may also rest on runs that weren't added for it."]}}